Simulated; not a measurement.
{"formula": "Zr2CoAg", "space_group": "P4/mmm", "property": "orbital make-up of the electronic states", "method": {"name": "r²SCAN, with Löwdin's projections of the states", "program": "our DFT code", "known_error": "In our tests on 61 crystals, our DFT code and VASP agreed within 0.05 eV on a centre and 1 point on a share nine times in ten, but another choice of orbitals often changes a share by 10 to 60% of itself, and typically moves a centre by 0.1 eV, or by 0.3 for an early metal's d and 0.7 for a metal's p."}, "notes": ["Our DFT code projects the states on free atoms' orbitals, made orthogonal by Löwdin's method, and our own script averages over energy, so counts and shares are approximate.", "A shell's centre is the mean energy of the middle 80% of its filled states, over all its element's atoms, and its marks are the means around their 10% and 90% points. Its count includes its share of the bonds, so a formally empty shell has one too.", "Energies are from the Fermi level, and states are counted down to −12 eV, or −17 for Zr 4d. A shell may have gaps between its marks, so its centre is a mean and needn't be a level. Weight in a distant band can pull a mark far out, and the centre too.", "Densities of states are of both spins, and are converged to about 5%, except beside narrow peaks and in dips. Those at the Fermi level are averaged over about 0.1 eV, so beside a steep edge they take in its tail.", "The rest of the states lies in shells that aren't named, such as most elements' outer s, or in no orbital, as between the atoms. Most metals' empty p shells aren't projected on, so their neighbours' counts and shares take in part of that weight.", "The remaining notes are on the crystal's structure and ground state.", "r²SCAN puts the magnetic metals Cr, Fe and Co too low in energy beside many of their compounds, so one that has been made can seem unstable, most of all where that element is among its competing phases.", "r²SCAN can give a metal moments that are too large, or that the real one lacks, and can choose the wrong order."], "caution": "The crystal's structure or ground state is in some doubt; see the notes after the results.", "values": {"filled_shells": {"Zr 4d": {"electrons_per_atom": 3.2, "centre_eV": -2.01, "lower_mark_eV": -4.7, "upper_mark_eV": -0.3}, "Co 3d": {"electrons_per_atom": 7.7, "centre_eV": -2.56, "lower_mark_eV": -3.8, "upper_mark_eV": -1.4}, "Ag 4d": {"electrons_per_atom": 9.7, "centre_eV": -5.36, "lower_mark_eV": -5.9, "upper_mark_eV": -4.3}}, "states_at_the_fermi_level_per_eV_per_atom": 0.75, "mean_states_per_eV_per_atom_in_ranges_from_the_fermi_level": {"−1.5 to 0 eV": 0.69, "−0.3 to 0 eV": 0.85, "0 to 0.3 eV": 0.87, "0 to 1.5 eV": 0.95}, "shares_at_the_fermi_level_percent": {"Zr 4d": 73, "Co 3d": 9, "Ag 4d": 2, "the rest": 16}, "states_at_the_fermi_level_per_eV_per_atom_of_its_element": {"Zr 4d": 1.1, "Co 3d": 0.26, "Ag 4d": 0.071}}, "structure": {"cell": {"a": 3.175, "c": 7.262}, "sites": [["Zr", "2g", 0, 0, 0.2224], ["Co", "1c", 0.5, 0.5, 0], ["Ag", "1d", 0.5, 0.5, 0.5]], "relaxed_in": "r²SCAN", "starting_structure": "a calculated one from the Alexandria database"}, "ground_state": {"method": "r²SCAN", "program": "our DFT code", "energy_above_hull_meV_per_atom": 80, "magnetic_order": "antiferromagnetic", "kind_of_order_is_decided_in_this_method": false}, "notes_on_the_results": {"notes": ["Within 1.5 eV of the Fermi level the density of states, per eV and atom and averaged over about 0.1 eV, is highest (1.36) at +1.30 eV. Within 1.5 eV of the Fermi level it is lowest (0.48) at −1.15 eV.", "The remaining notes are on the crystal's structure and ground state.", "The crystal's relaxation began in space group P2/m with 4 atoms in the primitive cell, and ended within 0.03 Å of the higher symmetry of space group P4/mmm.", "The magnetic order is undecided, since the lowest states are too close to rank with confidence."]}, "run_times": {"this_property": ["Our DFT code, r²SCAN single point with density of states (8 atoms, 363 k-points, 2,205-point k-mesh for the density of states, spin-polarised): 37 s on 16 vCPUs (Intel Xeon)."]}}